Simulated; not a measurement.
{"formula": "Cu4AuZn", "space_group": "P6/mmm", "property": "Mössbauer parameters", "of": {"nucleus": "197Au"}, "method": {"name": "r²SCAN", "program": "dft", "known_error": "Those of linear gold(I) were 11 to 38% too small, and those of square-planar gold(III) up to 1.9 mm/s off, most of all where the measured one is near zero."}, "notes": ["Spin–orbit coupling is left out, which can move the gradients at and beside Au. In our tests it moved some heavy elements' by next to nothing, and Bi's in Bi₂Se₃ by over half."], "values": {"sites": {"Au": {"isomer_shift_mm_per_s": null, "quadrupole_splitting_mm_per_s": -0.85, "Vzz_1e21_V_per_m2": -7.97, "asymmetry": 0, "Vzz_axis": "along c (towards a neighbouring Zn)"}}}, "structure": {"cell": {"a": 4.171, "c": 5.15}, "sites": [["Cu", "4h", "1/3", "2/3", 0.2563], ["Au", "1a", 0, 0, 0], ["Zn", "1b", 0, 0, 0.5]], "relaxed_in": "r²SCAN", "starting_structure": "a calculated one from the Alexandria database"}, "ground_state": {"method": "r²SCAN", "program": "dft", "energy_above_hull_meV_per_atom": 54, "magnetic_order": "none"}, "notes_on_the_results": {"notes": ["The parameters are for atoms at rest. Velocities are for the γ ray of 77.3 keV. The splitting has the sign of eQVzz, for the ground level's tabulated quadrupole moment Q of +547 mb (Stone, IAEA, INDC(NDS)-0833, 2021).", "At Au the isomer shift comes out as +2.23 mm/s.", "By Löwdin's projections in the DFT code, Au's d orbitals hold 9.74 electrons, and dxy + dx²−y² − (dxz + dyz)/2 − dz² is +0.02, with z along the axis of Vzz. These counts move charge from anions to cations, so they compare only between sites with like neighbours, and to about 0.03 electron. A positive imbalance makes Vzz more positive, but uneven p orbitals, which aren't counted, often outweigh it.", "The isomer shift is against a source in Pt, from the density at the nucleus by a straight line that is fitted to the measured shifts of 12 sites. It misses those by nearly a fifth of their range, so the shift isn't given as a value.", "The remaining notes are on the crystal's structure and ground state.", "Another structure of this formula, one from Alexandria in space group P2_1/m, lies 45 meV per atom below the crystal."]}, "run_times": {"this_property": ["r²SCAN single point with electric field gradients (6 atoms, 6,400 k-points): 32 s on 4 vCPUs (Intel Xeon).", "r²SCAN single point with electric field gradients on a coarser k-mesh as a check (6 atoms, 2,925 k-points): 13 s on 4 vCPUs (Intel Xeon).", "r²SCAN single point (6 atoms, 1,440 k-points): 19 s on 4 vCPUs (Intel Xeon).", "Together these used 4.3 vCPU-minutes."]}}